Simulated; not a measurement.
{"formula": "La5Ru2", "space_group": "C2/c", "property": "surface energy and work function", "of": {"face": "(0 0 1)", "terminations": ["La, with La at 0.59 Å and La at 1.06 Å beneath it as cut", "La, with La at 0.47 Å and Ru at 0.61 Å beneath it as cut"]}, "method": {"name": "r²SCAN on a slab", "program": "dft", "known_error": "In our r²SCAN tests, work functions were 0.2 eV too low on average and up to 0.7 (37 faces of 16 crystals), and five elements' mean surface energies within 21% of measurement; compounds' are untested."}, "notes": ["The surface stress is rough: in our test on one face of a metal, it went from 0.8 to 1.9 N/m with the mesh and the thickness.", "The cut breaks 22.5 La–La (3.64 to 3.97 Å) and 10.4 La–Ru (2.55 to 3.17 Å) bonds per nm², for the two new faces together.", "The slab's two sides differ, so its energy and stress are their means, and any pair of numbers is in the order of the terminations.", "The slab is bare and stoichiometric. A learned potential (PET-OMat) chose its cut and starting positions, from which r²SCAN relaxed it, with its middle held. A reconstruction may have been missed, and no other thickness was tried."], "caution": "Some of these results are doubtful; see the notes after them.", "values": {"mean_surface_energy_J_per_m2": 0.88, "work_function_eV": [2.62, 2.4], "mean_tensile_surface_stress_averaged_over_directions_N_per_m": 0.7, "outer_atoms_move_out_from_slab_middle_A": [{"La": -0.05}, {"La": -0.03}]}, "structure": {"cell": {"a": 16.896, "b": 6.849, "c": 7.305, "beta": 93.37}, "sites": [["La", "4e", 0, 0.073, 0.25], ["La", "8f", 0.0929, 0.3856, 0.8955], ["La", "8f", 0.2145, 0.0709, 0.3309], ["Ru", "8f", 0.1103, 0.2241, 0.5855]], "relaxed_in": "r²SCAN", "starting_structure": "a calculated one from the Materials Project", "slab": {"atoms": 28, "thickness_A": 14.6, "surface_cell": {"a": 6.85, "b": 9.12, "gamma": 67.9}}}, "ground_state": {"method": "r²SCAN", "program": "dft", "energy_above_hull_meV_per_atom": 6, "magnetic_order": "none"}, "notes_on_the_results": {"notes": ["Relaxing forms new La–Ru bonds of 2.33 Å in place of severed ones.", "It moves Ru atoms by up to 1.1 Å, so the values are of a face that has rearranged, and may no longer end as it was cut.", "Another cut of this face gives 0.86 J/m²."]}, "run_times": {"this_property": ["The learned potential PET-OMat, first guess at the structure, which DFT may not use (14 atoms): 12 s on 4 vCPUs (AMD EPYC).", "The learned potential PET-OMat, screening and relaxations of candidate slabs, 3 runs (at most 112 atoms): from 73 s (1 face) to 7.1 min (14 faces) on 16 vCPUs (AMD EPYC), summing to 10 min.", "r²SCAN relaxation in a fixed cell, 4 runs (cell with vacuum): from 80 s (28 atoms, 30 k-points, 7 steps) to 12 min (56 atoms, 18 k-points, 9 steps) on 16 vCPUs (AMD EPYC), summing to 18 min.", "r²SCAN single point, 8 runs: from 58 s (28 atoms, 64 k-points, cell with vacuum) to 6.7 min (56 atoms, 32 k-points, cell with vacuum) on 16 vCPUs (AMD EPYC), summing to 16 min.", "Together these used 12 vCPU-hours.", "These runs were for 4 cuts of its faces together."]}}